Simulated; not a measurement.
{"formula": "RbVSbI6", "space_group": "P312", "property": "refractive index and optical absorption", "method": {"name": "r²SCAN+U+rVV10 by independent particles, moved to HSE06's gap, without excitons, local fields, phonons or spin–orbit coupling", "program": "dft", "known_error": "We have no test on magnets, and in our tests on 54 other crystals with direct gaps over 1.2 eV, it missed the refractive index measured below the gap by 3% on average."}, "notes": ["In a magnet one shift for all transitions is crude, and those within an ion's own shell, which colour many such crystals, are missing. If p, d or f levels of Sb and I form a band edge, spin–orbit coupling mixes them, which can brighten a weak or forbidden transition, though not one that parity forbids.", "The onsets share the error of HSE06's gap. In our tests on 44 magnetic insulators of 3d metals, HSE06 missed the measured gap, mostly an edge of absorption, by 0.7 eV on average, and was usually too wide.", "The remaining notes are on the crystal's structure and ground state.", "In our tests on five chlorides and bromides, the gap in r²SCAN with a U was up to 1.5 eV too narrow.", "With spin–orbit coupling a gap in r²SCAN+U+rVV10 is usually too narrow, so it needn't be nearer the real one than the gap without.", "r²SCAN+U+rVV10 can choose the wrong magnetic order, or give one to a crystal that really has none."], "caution": "Some of these results are doubtful; see the notes after them.", "structure": {"cell": {"a": 7.594, "c": 7.807}, "sites": [["Rb", "1a", 0, 0, 0], ["V", "1d", "1/3", "2/3", 0.5], ["Sb", "1f", "2/3", "1/3", 0.5], ["I", "6l", 0.0161, 0.3766, 0.7175]], "relaxed_in": "r²SCAN+U+rVV10 (U = 1 eV on V)", "starting_structure": "a calculated one from the Alexandria database"}, "values": {"refractive_index_at_long_wavelengths": 2.22, "electronic_permittivity": 4.94, "refractive_index_at_589_nm": 2.42, "refractive_index_at_589_nm_by_polarisation": {"across c": 2.46, "along c": 2.32}, "birefringence_at_long_wavelengths": 0.097, "birefringence_at_589_nm": 0.146, "abbe_number": 6.8, "onset_of_direct_absorption_at_1_per_μm_eV": 2.86, "onset_above_band_gap_eV": 0.12, "onset_of_direct_absorption_at_10_per_μm_eV": 3.02, "direct_absorption_at_589_nm_per_μm": 0, "efficiency_of_an_ideal_solar_cell_0.5_μm_thick_by_direct_absorption_percent": 6.0}, "ground_state": {"method": "r²SCAN+U+rVV10", "program": "dft", "energy_above_hull_meV_per_atom": 54, "magnetic_order": "antiferromagnetic"}, "notes_on_the_results": {"notes": ["Every transition is moved up by 0.57 eV, which makes the least direct gap 2.84 eV, as in HSE06. The band gap in HSE06 is 2.74 eV, and without phonons nothing is absorbed between the two.", "The transition across r²SCAN+U+rVV10's least direct gap is weak: its Kane energy 2|p|²/m is 0.10 eV, as a mean over polarisations (0.13 across c and 0.03 along c). The first transition at that point whose mean Kane energy is 1 eV or more lies 0.52 eV higher.", "The polarisations' onsets lie close together: their spread, from where one reaches 1 per μm to where all do, is 0.04 eV.", "Up to 10 eV, the mean ε₂, smoothed by 0.1 eV, has peaks of 6.3 at 3.8 eV, 7.4 at 4.3 eV, 3.2 at 6.4 eV and 4.9 at 8.4 eV.", "Sunlight (AM1.5G) offers 3.6 mA/cm² above the band gap of 2.74 eV, of which a film 500 nm thick on a mirror, with no reflection at its front, absorbs 2.7 by direct transitions. With only the radiative loss of a perfect absorber with that gap, a film's efficiency would be 6.0%.", "The order of its spins splits polarisations that the given structure makes alike, so the spread of the onsets is unsure, and the birefringence may owe something to that order.", "Spin–orbit coupling, which is left out, narrows the band gap by an estimated 0.24 eV, and may move the onsets by as much. The Abbe number would be lower, with the edge so near to blue light.", "The remaining notes are on the crystal's structure and ground state.", "The spins lie 7.6 Å or more apart and hardly couple, so they would be paramagnetic at all but the lowest temperatures.", "The ground state's band edges weren't searched for again with spin–orbit coupling, so its gap with that may be too wide."]}, "run_times": {"this_property": ["HSE06 single point with band energies (18 atoms, 8 k-points, bands at 6 k-points, spin-polarised): 3.3 min on 32 vCPUs (Intel Xeon).", "r²SCAN+U+rVV10 single point with independent-particle optics (18 atoms, 90 k-points, 277 bands, k·p interpolation between the k-points, spin-polarised): 8.9 min on 16 vCPUs (Intel Xeon).", "r²SCAN+U+rVV10 single point with independent-particle optics (18 atoms, 90 k-points, 1 k-point for the optics, 51 empty bands, spin-polarised): 8.5 min on 16 vCPUs (Intel Xeon).", "Together these used 6.4 vCPU-hours."]}}